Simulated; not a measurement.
{"formula": "K2CuGa3Se6", "space_group": "C2/c", "property": "the gap in a hybrid that is tuned to an exact condition in this crystal", "method": {"name": "an optimally tuned hybrid, starting from the crystal as relaxed in r²SCAN+rVV10", "program": "Our DFT code; Quantum ESPRESSO 7.5 and the patched development version 8.0dev_s227 for the tuning; Wannier90 4.0.3", "run_in": "an optimally tuned hybrid with spin–orbit coupling", "in_general": "It is a PBE-based variant of Wing et al.'s hybrid (arXiv:2012.03278). Exact exchange has a share 1/ε∞ at long range. At short range it is tuned until removing an electron from a valence Wannier function costs its level's depth. Elements beyond Ni bring spin–orbit coupling. On 16 simple solids' measured cells, ours missed measured gaps by 0.13 eV on average, 0.4 at worst, allowing for omitted zero-point motion. Quantum ESPRESSO gives the energies, Wannier90 the function, pydefect the images' term and our DFT code the bands. Our own scripts find the share and the function's level and spread, and take spin–orbit coupling and off-mesh edges from a simpler hybrid.", "caveats": ["With r²SCAN's permittivity in place of a hybrid's, this version's gaps lay 0.1 eV under the published method's on average in 16 solids, and 0.3 eV under at most."]}, "notes": ["The crystal as relaxed in r²SCAN+rVV10 was calculated, with no atom moved, in a hybrid based on PBE whose share of exact exchange changes smoothly with the distance between electrons, from one value to another, and is half-way at 1.3 Å. That distance, set by a range parameter of 0.2 per bohr, is held fixed. Quantum ESPRESSO and Wannier90 tuned the share, and our DFT code gave the bands."], "caution": "Some of these results are doubtful; see the notes after them.", "values": {"band_gap_by_the_optimally_tuned_hybrid_in_eV": 3.08, "excess_of_the_least_direct_gap_over_the_band_gap_by_the_optimally_tuned_hybrid_in_eV": 0, "tuned_share_of_exact_exchange_at_short_range_in_%": 36.9, "spread_of_the_Wannier_function_that_it's_tuned_on_in_Å²": 2.29}, "structure": {"cell": {"a": 10.986, "b": 11.01, "c": 20.649, "beta": 97.7}, "sites": [["K", "8f", 0.0861, 0.1924, 0.0811], ["K", "8f", 0.1706, 0.4331, 0.4187], ["Cu", "8f", 0.2505, 0.3129, 0.2501], ["Ga", "4e", 0, 0.0576, 0.25], ["Ga", "4e", 0, 0.5679, 0.25], ["Ga", "8f", 0.0336, 0.1874, 0.8817], ["Ga", "8f", 0.2173, 0.437, 0.6192], ["Se", "8f", 0.0867, 0.3003, 0.5484], ["Se", "8f", 0.1008, 0.4336, 0.1814], ["Se", "8f", 0.114, 0.0569, 0.6798], ["Se", "8f", 0.1349, 0.1922, 0.3186], ["Se", "8f", 0.1497, 0.3177, 0.82], ["Se", "8f", 0.1887, 0.0741, 0.9518]], "relaxed_in": "r²SCAN+rVV10", "starting_structure": "a measured one from the Crystallography Open Database"}, "notes_on_the_results": {"notes": ["At long range the share is 18.1%, the inverse of the electronic permittivity, which by perturbation theory in r²SCAN is 5.52, the mean of the principal values 4.92, 5.82 and 5.82.", "The share at short range was tuned on a Wannier function of the topmost isolated valence bands (20 per formula unit). Of the functions nearest to Se, which make up 60% of the levels near the valence top, it had the highest mean level in a first trial. Its centre is at Se, and its spread is 2.29 Å². The functions nearest to Cu make up 31%, and tuning on one of them could move the gap by a few tenths of an eV or more.", "In exact theory, taking an electron out of the highest filled level costs just that level's depth. A solid's bands are too spread out to show whether a hybrid obeys this, so it is asked of the function. In a cell of 96 atoms, with 0.22 eV added for the hole's periodic images, taking the electron out cost 0.18 eV more than the depth at a share of 27%, and 0.02 eV more than the depth at a share of 36%. A straight line through those gives the tuned share, 36.9%. An error of a tenth in the images' term would move that by 1.2 points.", "Band gap in the tuned hybrid, with spin–orbit coupling: 3.08 eV, direct, at Γ. Without the coupling the band gap is 3.18 eV."]}, "run_times": {"this_calculation": ["Our DFT code, r²SCAN DFPT permittivity and Born charges with their ground state (48 atoms, 16 k-points, further k-points of its own for the field's response): 14 min on 16 vCPUs (Intel Xeon).", "pydefect, image-charge correction: 3 s on 4 vCPUs (AMD EPYC).", "Our DFT code, PBE-based global hybrid single point with band energies (48 atoms, 9 k-points, bands at 1 k-point): 6.9 min on 32 vCPUs (AMD EPYC).", "Our DFT code, range-separated hybrid single point (48 atoms, 9 k-points): 7.3 min on 32 vCPUs (AMD EPYC).", "Our DFT code, r²SCAN+SOC single point with band energies (48 atoms, 9 k-points, with a search for the band edges over many further k-points): 92 s on 16 vCPUs (AMD EPYC).", "Our DFT code, PBE-based global hybrid+SOC single point (48 atoms, 9 k-points): 61 min on 32 vCPUs (AMD EPYC)."]}}